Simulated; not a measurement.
{"step": "SiBrCl* → SiBr* + Cl*", "face": "C54-TiSi₂(131)", "about": "Part of a network of reactions for the thermal atomic layer deposition of TiSi2 on itself. The slab was cut from the crystal at rev-vdW-DF2's lattice (a = 4.805, b = 8.267, c = 8.541 Å), and is 7.5 Å thick, with its lowest 50% of atoms held and Si and Ti outermost. In rev-vdW-DF2 its surface energy is 10% above that of the lowest face that was tried, (111), at chemical potentials midway between those of the film's equilibria with its two neighbouring solids. In rev-vdW-DF2's tests of this slab with Cl, CO and an adatom, a finer k-mesh than the energies' moved an energy of adsorption by up to 0.01 eV (0.8%), a wider cell (where the site was the same) by 0.008 eV (0.5%), and more held layers by 0.01 eV (0.7%), where the percentages are of those energies' mean size. By rev-vdW-DF2's static energies this ending would take up more Si even at the film's Si-poor limit, so a lone fragment here binds to a face that would probably be partly covered. The film is taken to be this form of the crystal, though it may grow in another, or be amorphous.", "method": "Plane-wave PAW DFT in our DFT code. rev-vdW-DF2 made the structures and vibrations, from starts that learned potentials proposed, and r²SCAN+rVV10, optB88-vdW and RPBE are single points on those structures. optB88-vdW is close kin to rev-vdW-DF2, so their agreement shows little, and RPBE has no dispersion, so it binds large fragments too weakly. A star marks what is adsorbed. Each fragment is alone in its cell on a clean face, where a film that grows is crowded and rough. Energies are electronic, with no zero-point energy unless they say so. The slab is Ti24Si48, with its lowest 36 atoms held, in a cell of 1.11 nm² by 22.5 Å, with a dipole correction. Its k-mesh is 2×2 shifted for structures and 3×3 shifted for energies, which are extrapolated from a Gaussian smearing of 0.2 eV. Each energy had a search for lower electronic states. rev-vdW-DF2's also tested for a magnet, and the other methods have spin only where it found one. Wavenumbers are with the slab held still, so by the reduced mass the stretch of a bond to one of its atoms is too low, by up to about half where that atom is much the lighter. Reactants and products are each at their lowest found, and apart, from runs that aren't among those timed here. Atoms count as bonded within 1.22 times the sum of their covalent radii plus 0.1 Å, and hollows of different stacking aren't told apart.", "search": "The learned potential PET-MAD began 18 scans and 40 guesses with the bonds half made, and refined the lowest, which it also tried at 24 other places. Another learned potential climbed from 32 copies of the lowest tops. DFT tried 2 of the lowest paths, and a lower one may exist. Moves between sites and conformers are taken to be faster than the step. One calculator jumped between all these structures, which is the likely cause of any warning on its trajectory's energy.", "known_errors": ["Against 15 barriers of small molecules on Ru, Rh, Ir and NiAl, derived from measurements (three are those of functionals that match molecular beams, one of them RPBE), the mean absolute error was 0.41 eV (46% of the mean size) in rev-vdW-DF2, 0.50 (55%) in r²SCAN+rVV10, 0.35 (39%) in optB88-vdW and 0.16 (18%) in RPBE. On average rev-vdW-DF2 put the 7 from the gas 0.56 eV (77%) too low, the 5 splittings on the surface 0.29 eV (31%) too low and the 3 recombinations 0.28 eV (22%) too high. In rev-vdW-DF2, 29 differences between them of over 0.2 eV (0.87 on average) were 58% off, and 86% had the right sign. So rev-vdW-DF2 missed our pass mark (0.2 eV and 25%, with differences under 50% off and 85% right in sign). RPBE met it. Trends between faces are barely tested. No measured case had a halogen, a precursor or a large ligand, or was on Mo or a silicide.", "A random 162 steps were searched again on PET-MAD alone, about three times as hard and from another seed. In rev-vdW-DF2 its top was over 0.1 eV lower (about 14% of a typical barrier) in 24, and that much higher in 11. Only 10 of the lower ones were converged saddles that lead to the products, and those were at most 0.5 eV lower.", "As a test of the program alone, VASP made r²SCAN+rVV10 single points on the same structures for 1099 steps of smaller fragments without spin. Its barriers differed from our DFT code's by a mean 0.004 eV (0.6% of their mean size), and by at most 0.03."], "outcome": "The top is a saddle that was converged on DFT's forces, with a negative curvature along its mode. DFT relaxations from its two sides gave the structures before and after it. Those could stop at 0.05 eV/Å, so either may be a shelf and no true minimum.", "top_above_the_reactants_eV": {"rev-vdW-DF2": 0.01, "r²SCAN+rVV10": 0.02, "optB88-vdW": 0.01, "RPBE": 0.01, "range": "0.01 eV, of values near zero (0.01 eV without RPBE)"}, "reaction_energy_eV": {"rev-vdW-DF2": 0.21, "r²SCAN+rVV10": 0.44, "optB88-vdW": 0.11, "RPBE": 0.23, "range": "0.33 eV, 133% of their mean size (0.33 eV without RPBE)", "signs": "agree"}, "rates": {"about": "By transition-state theory, at kT/h over the highest in free energy of the top and the two sides, with no tunnelling, diffusion or count of equivalent paths. Where two fragments meet, a constant is per site, and is to be multiplied by both coverages. The adsorbate's atoms vibrate harmonically on a rigid slab, with imaginary modes and those under 50 cm⁻¹ raised to that, which understates the entropy of what is loosely bound.", "°C": [200, 300, 400], "forward": {"rev-vdW-DF2_zero_point_change_to_the_top_eV": 0.0, "rev-vdW-DF2_prefactor_over_the_top_at_300_°C_per_s": "2.0e+12", "log10_rate_constant_per_s": {"rev-vdW-DF2": [11.5, 12.0, 12.3], "r²SCAN+rVV10": [9.0, 9.9, 10.6], "optB88-vdW": [12.3, 12.3, 12.3], "RPBE": [11.4, 11.9, 12.2], "range": [3.3, 2.4, 1.7], "range_without_RPBE": [3.3, 2.4, 1.7]}}, "backward": {"rev-vdW-DF2_zero_point_change_to_the_top_eV": 0.01, "rev-vdW-DF2_prefactor_over_the_top_at_300_°C_per_s": "5.0e+11", "log10_rate_constant_per_s": {"rev-vdW-DF2": [13.0, 13.1, 13.1], "r²SCAN+rVV10": [13.0, 13.1, 13.1], "optB88-vdW": [12.7, 12.5, 12.4], "RPBE": [13.0, 13.1, 13.1], "range": [0.3, 0.6, 0.7], "range_without_RPBE": [0.3, 0.6, 0.7]}}}, "in_rev-vdW-DF2": {"apart": {"SiBrCl*": "Cl to 1 Ti; Si to 3 Si and 2 Ti; Br to 1 Ti", "Cl*": "Cl to 1 Ti", "SiBr*": "Si to 1 Si and 2 Ti; Br to 1 Ti"}, "along_the_path": {"before": {"eV_against_the_top_on_the_structures_mesh": -0.01, "parting_Cl1–Si2_Å": 2.33, "bonded": "Cl to 1 Ti; Si to 3 Si and 2 Ti; Br to 1 Ti"}, "top": {"eV_against_the_top_on_the_structures_mesh": 0.0, "parting_Cl1–Si2_Å": 2.52, "bonded": "Cl to 1 Ti; Si to 3 Si and 2 Ti; Br to 1 Ti"}, "after": {"eV_against_the_top_on_the_structures_mesh": -0.06, "parting_Cl1–Si2_Å": 3.19, "bonded": "Cl to 1 Ti; Si to 3 Si and 2 Ti; Br to 1 Ti"}}, "at_the_top": {"bonds_to_the_slab_Å": {"Cl1–Ti(s)": [2.4], "Si2–Si(s)": [2.33, 2.37, 2.49], "Si2–Ti(s)": [2.74, 2.78], "Br3–Ti(s)": [2.74]}, "own_bonds_Å": {"Cl1–Si2": 2.52, "Si2–Br3": 2.4}, "bader_charge_e": -0.84, "bader_charges_e": {"Cl1": -0.62, "Si2": 0.35, "Br3": -0.57}, "work_function_eV": {"clean": 4.38, "with_it": 4.72}, "d_band_centre_of_the_bonded_atoms_when_clean_eV": 0.95, "largest_move_of_a_slab_atom_Å": 0.2, "wavenumbers_cm-1": "37i 48 76 97 131 201 264 295 368", "structure_Å": "Cl1 0.00 0.00 2.39; Si2 -2.01 -0.56 0.98; Br3 -2.82 -2.11 2.62; Ti(s) 0.49 0.24 0.06; Si(s) -0.92 -1.79 -0.72; Si(s) -3.92 -0.53 -0.62; Si(s) -2.16 1.53 -0.03; Ti(s) -3.13 -2.87 0.01"}}, "notes": ["In rev-vdW-DF2, r²SCAN+rVV10, optB88-vdW, RPBE the top lies below the reactants or the products, so the barrier is only the rise to the higher of those."], "notes_on_the_results": {"doubts": ["The minimum just after the top lies 0.23 eV below the products apart, so the way back from there is that much higher."]}, "run_times": ["a search for a fragment's poses with the learned potential PET-MAD (75 atoms): 494 s on 16 vCPUs (Intel Xeon).", "a search for a step's saddles with the learned potential PET-MAD (75 atoms): 470 s on 16 vCPUs (AMD EPYC).", "rev-vdW-DF2 search for a saddle and its ends in our DFT code, with the learned potential PET-MAD choosing the steps (75 atoms): 659 s on 16 vCPUs (Intel Xeon).", "rev-vdW-DF2 relaxation of a slab in our DFT code (72 atoms): 31 s on 16 vCPUs (AMD EPYC).", "rev-vdW-DF2 single point on a slab in our DFT code, with a search for lower electronic states, 3 runs (72 to 75 atoms): 17 to 180 s each on 16 vCPUs (AMD EPYC, Intel Xeon).", "r²SCAN+rVV10 single point on a slab in our DFT code, with a search for lower electronic states, 2 runs (72 to 75 atoms): 97 to 202 s each on 16 vCPUs (AMD EPYC, Intel Xeon).", "optB88-vdW single point on a slab in our DFT code, with a search for lower electronic states, 2 runs (72 to 75 atoms): 24 to 41 s each on 16 vCPUs (AMD EPYC).", "RPBE single point on a slab in our DFT code, with a search for lower electronic states, 2 runs (72 to 75 atoms): 38 to 40 s each on 16 vCPUs (AMD EPYC, Intel Xeon).", "searches for saddles and their ends with a learned potential, and not DFT (75 atoms): 6 s on one shared H100.", "rev-vdW-DF2 force constants of an adsorbate by finite differences in our DFT code (75 atoms): 126 s on 16 vCPUs (AMD EPYC)."]}